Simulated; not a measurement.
{"material": "amorphous SiO₂/largely crystalline HfO₂ with an oxide layer of Nb, at 10.9×10¹⁴ cations/cm²", "family": "thinner and thicker dipole layers between amorphous silica and largely crystalline hafnia", "design": {"dopant": "Nb", "codopant": null, "share": 50, "cations": 12}, "added_cations_1e14_per_cm2": {"Nb": 10.88}, "method": "Learned potentials made this structure. NEP89 quenched the two films, and PET-MAD relaxed them, and then, with every mass set to 25 u, melted the middle of the stack at 5000 K, held it at 3200 K for 4.5 ps, cooled it to 1400 K in 9 ps and then to 100 K, and relaxed it. r²SCAN at 500 eV (PAW, Γ point, dipole correction) then relaxed it for up to 12 steps, towards 0.12 eV/Å. Atoms tagged 0 stayed where the potentials put them, and those tagged 2 moved as one body. The undoped stacks' and crystalline oxides' values were calculated beforehand in the DFT code, with the same PAW files. A threshold shift is the vacuum step of a blank, which is the same stack with a layer of HfO₂, less this stack's. The blank's layer has as many cations as this one. What HSE06 adds to the blank is taken from a blank with eight. No cell was tested for whether bonds still join the silica to the hafnia.", "check_against_measurements": "At this dose the method failed its check. With La, Al and Y, mean shifts from the blank were 0.37 V off, where predicting no shift gives 0.29, though the three came out in the measured order. From the stack with no layer, which wasn't the check's zero, they were 0.20 V off. The measured values were interpolated or scaled from other doses, and the other elements and quantities are unchecked at this one. No measured shift was compared for Nb.", "limits": "There is no silicon channel, gate metal or fixed charge, and the layer was put at the interface by hand. The potentials have no explicit long-range electrostatics. PET-MAD's energies favour large dipoles more than r²SCAN's do, so it probably exaggerates differences between layers. The slab's free faces can set its gap. The melt's height is fixed by an assumed volume for each oxide, which the added thickness mostly repeats.", "note": "This is one small glass. Its step scatters from glass to glass by 0.6 to 1.2 V, depending on the layer, so only the mean of many is a prediction. A state's shares are as the DFT code divides it among the atoms, and another division would give other shares.", "zero_of_the_shifts": "The blank only adds HfO₂ to HfO₂, which should shift nothing, yet its vacuum step lies 0.41 ± 0.05 V from that of the stack with no layer, for an unknown cause. So the zero of these shifts is unsure by about that much, and those from the blank were mostly more negative than the measured ones.", "threshold_shift_of_all_cells_V": {"mean": -0.447, "standard_error": 0.063, "cells": 127, "mean_from_the_stack_with_no_layer": -0.03}, "r2SCAN": {"vacuum_step_hafnia_less_silica_eV": -1.256, "slab_gap_eV": 3.293, "highest_filled_state_shares": {"O": 0.96, "Si": 0.0, "Hf": 0.04, "Nb": 0.0}, "lowest_empty_state_shares": {"O": 0.31, "Si": 0.0, "Hf": 0.02, "Nb": 0.66}, "threshold_shift_V": -0.583, "largest_force_left_eV_per_angstrom": 0.118, "dopants": {"Nb": {"effective_coordination_number": 4.5, "oxygen_bond_angstrom": 1.902, "share_of_its_oxygens_on_Si": 0.2, "share_of_its_oxygens_on_Hf": 0.35}}, "Si_O_Si_bridges": 44, "oxygens_on_one_Si": 8, "O_O_bonds": 0}, "structure_from_the_learned_potentials": {"cell_angstrom": [10.5, 10.5, 31.0], "elements": "O O O O O Si Si O O O O O O O Si O O Si O O O Si Si Si Si O O Si O O O Si O Si O O O O O O O Si O O O Si O Si O O Si Si O O Si O Si O O Si Si O O O Si O Si O O Si O Si O O O O Hf Hf O Hf Hf O O O O O O O O Hf O O Hf Hf O Hf O Hf Hf O O O Hf O Hf Hf O Hf O Hf O O O O Hf O Hf Hf O Hf O Hf O Hf O O O O O O O O O O O O O O O Hf Hf Hf O O O Nb O O Nb O Nb Nb O O Nb O Nb O O O O Nb O Nb O O O O O O O O O O O O O Nb O O Nb Nb O Nb O O", "tags": "000100001100000111100001011101001111100100100110101111101101001110011110211212212211111222212122211111211222112122121222111211122212112221212112111111111111111111111111111111111111111111", "positions_angstrom": [[8.595, 2.858, 5.027], [7.49, 2.323, 7.337], [4.572, 2.184, 7.621], [5.828, 6.441, 11.44], [8.938, 7.068, 8.278], [7.246, 3.088, 5.928], [4.482, 1.883, 6.032], [7.182, 4.684, 6.21], [8.118, 2.934, 11.346], [4.805, 0.142, 9.222], [0.291, 10.341, 7.691], [3.583, 8.041, 5.575], [9.866, 8.601, 5.985], [5.073, 6.066, 6.139], [10.054, 2.414, 5.629], [10.124, 4.628, 11.456], [1.343, 9.1, 12.747], [4.781, 1.748, 9.193], [3.752, 2.129, 10.418], [5.875, 2.416, 5.348], [7.478, 7.368, 6.177], [3.532, 6.531, 6.179], [8.811, 2.454, 8.259], [6.031, 7.925, 10.846], [6.568, 6.095, 6.714], [8.628, 4.143, 8.605], [2.651, 9.421, 10.369], [2.926, 2.227, 11.844], [2.935, 6.519, 7.7], [3.315, 5.051, 9.906], [10.207, 0.818, 5.291], [3.209, 9.513, 6.162], [2.155, 3.624, 11.762], [9.036, 8.473, 10.912], [0.035, 7.09, 14.562], [2.028, 3.335, 15.358], [9.028, 1.184, 9.215], [2.65, 5.409, 5.365], [6.499, 6.269, 8.335], [6.203, 2.318, 9.721], [4.184, 0.282, 5.787], [2.167, 3.931, 5.906], [0.883, 5.708, 9.311], [8.343, 9.506, 7.804], [10.048, 2.59, 7.239], [8.059, 5.697, 8.856], [6.219, 0.99, 12.0], [9.527, 10.202, 8.701], [7.98, 5.584, 10.446], [0.786, 3.398, 5.203], [2.874, 5.055, 11.512], [2.397, 9.976, 11.887], [9.97, 9.326, 9.928], [4.878, 8.196, 9.734], [0.397, 5.933, 10.862], [2.064, 4.099, 7.541], [3.832, 9.357, 9.248], [1.856, 1.012, 11.84], [1.741, 9.798, 5.567], [8.521, 4.507, 11.559], [8.673, 8.107, 7.009], [3.147, 9.31, 7.765], [9.927, 7.171, 11.218], [5.957, 8.838, 12.193], [5.466, 10.282, 12.759], [3.262, 2.797, 5.502], [2.335, 5.307, 8.611], [7.545, 8.242, 10.332], [5.714, 3.564, 12.009], [6.577, 2.413, 11.302], [9.047, 9.34, 12.271], [0.245, 10.005, 6.101], [3.868, 2.802, 25.906], [4.865, 2.798, 22.318], [7.86, 5.084, 16.172], [1.426, 2.801, 25.967], [8.796, 0.985, 21.867], [2.575, 4.551, 25.541], [9.075, 8.05, 23.953], [1.002, 9.746, 20.639], [10.487, 6.3, 24.442], [9.116, 9.806, 25.903], [5.077, 6.225, 22.262], [10.23, 6.354, 22.345], [2.21, 0.986, 20.091], [4.968, 9.982, 22.224], [10.263, 2.8, 22.311], [9.115, 2.805, 25.905], [6.674, 2.803, 25.96], [2.574, 1.051, 25.54], [6.355, 1.053, 24.142], [7.741, 7.69, 19.784], [7.821, 4.552, 25.534], [3.784, 4.517, 21.889], [1.426, 9.799, 25.966], [10.489, 2.802, 24.437], [9.078, 1.059, 23.949], [0.758, 2.703, 20.395], [3.618, 1.144, 21.758], [7.666, 9.706, 21.787], [2.292, 8.111, 20.32], [4.709, 0.976, 19.977], [2.574, 8.05, 25.543], [9.967, 1.792, 16.512], [1.052, 6.435, 20.671], [5.237, 6.303, 24.433], [6.351, 4.553, 24.143], [7.822, 8.052, 25.535], [6.479, 9.611, 18.499], [3.289, 1.214, 18.311], [3.827, 1.053, 23.955], [6.788, 7.851, 16.602], [6.675, 6.303, 25.958], [3.868, 9.805, 25.912], [8.856, 8.015, 21.812], [3.826, 8.057, 23.956], [3.664, 8.1, 21.821], [7.824, 1.053, 25.532], [1.103, 1.052, 24.151], [10.49, 9.8, 24.436], [10.492, 4.644, 20.503], [8.937, 4.594, 21.833], [10.244, 0.953, 20.534], [5.237, 2.802, 24.434], [7.704, 6.314, 21.964], [0.641, 9.915, 18.584], [2.435, 3.042, 21.515], [1.101, 4.553, 24.155], [1.428, 6.3, 25.973], [3.87, 6.303, 25.909], [10.198, 9.72, 22.329], [6.676, 9.804, 25.96], [7.538, 1.004, 20.047], [10.276, 8.031, 20.392], [9.072, 4.559, 23.95], [3.824, 4.557, 23.953], [9.116, 6.302, 25.914], [7.89, 2.817, 21.597], [1.103, 8.047, 24.154], [6.108, 9.99, 20.426], [5.236, 9.804, 24.437], [6.294, 6.269, 20.443], [3.706, 2.254, 13.339], [6.353, 8.054, 24.144], [8.857, 9.896, 17.293], [10.163, 8.819, 13.716], [5.883, 6.684, 14.219], [2.489, 9.892, 22.069], [6.355, 4.516, 16.758], [3.49, 9.862, 17.906], [5.837, 5.271, 12.922], [0.807, 2.977, 16.812], [1.288, 8.78, 16.268], [5.496, 4.056, 14.863], [3.745, 5.579, 18.322], [1.769, 2.921, 18.48], [6.455, 8.348, 14.808], [2.239, 6.514, 16.757], [4.056, 4.384, 16.916], [7.766, 5.016, 12.898], [4.128, 7.374, 18.126], [3.877, 2.992, 15.119], [5.961, 10.167, 14.293], [7.85, 8.496, 17.985], [6.715, 2.971, 17.86], [4.246, 1.81, 16.438], [1.781, 1.062, 16.839], [3.863, 10.173, 12.579], [10.204, 10.192, 14.837], [2.126, 5.501, 19.219], [5.215, 8.087, 20.503], [7.61, 4.667, 20.076], [0.114, 4.754, 16.639], [1.749, 6.198, 11.697], [2.53, 6.21, 21.999], [9.479, 2.844, 18.966], [8.204, 8.34, 14.395], [0.356, 6.615, 16.35], [3.903, 5.262, 12.721], [9.625, 7.312, 17.485], [0.222, 10.37, 16.887], [3.159, 8.371, 16.801], [5.972, 5.703, 18.185], [7.755, 2.815, 19.449], [4.281, 8.467, 15.441], [4.582, 4.967, 20.055]]}, "structure_after_r2SCAN": {"cell_angstrom": [10.5, 10.5, 31.0], "elements": "O O O O O Si Si O O O O O O O Si O O Si O O O Si Si Si Si O O Si O O O Si O Si O O O O O O O Si O O O Si O Si O O Si Si O O Si O Si O O Si Si O O O Si O Si O O Si O Si O O O O Hf Hf O Hf Hf O O O O O O O O Hf O O Hf Hf O Hf O Hf Hf O O O Hf O Hf Hf O Hf O Hf O O O O Hf O Hf Hf O Hf O Hf O Hf O O O O O O O O O O O O O O O Hf Hf Hf O O O Nb O O Nb O Nb Nb O O Nb O Nb O O O O Nb O Nb O O O O O O O O O O O O O Nb O O Nb Nb O Nb O O", "tags": "000100001100000111100001011101001111100100100110101111101101001110011110211212212211111222212122211111211222112122121222111211122212112221212112111111111111111111111111111111111111111111", "positions_angstrom": [[8.595, 2.858, 5.027], [7.49, 2.323, 7.337], [4.572, 2.184, 7.621], [5.835, 6.501, 11.445], [8.938, 7.068, 8.278], [7.246, 3.088, 5.928], [4.482, 1.883, 6.032], [7.182, 4.684, 6.21], [8.159, 2.973, 11.316], [4.815, 0.172, 9.232], [0.291, 10.341, 7.691], [3.583, 8.041, 5.575], [9.866, 8.601, 5.985], [5.073, 6.066, 6.139], [10.054, 2.414, 5.629], [10.153, 4.682, 11.478], [1.349, 9.207, 12.711], [4.796, 1.777, 9.184], [3.761, 2.191, 10.386], [5.875, 2.416, 5.348], [7.478, 7.368, 6.177], [3.532, 6.531, 6.179], [8.811, 2.454, 8.259], [6.03, 7.979, 10.858], [6.568, 6.095, 6.714], [8.627, 4.14, 8.613], [2.639, 9.471, 10.339], [2.908, 2.299, 11.787], [2.935, 6.519, 7.7], [3.339, 5.09, 9.896], [10.207, 0.818, 5.291], [3.209, 9.513, 6.162], [2.133, 3.692, 11.701], [9.049, 8.499, 10.895], [0.044, 7.298, 14.492], [2.01, 3.683, 15.202], [9.03, 1.181, 9.217], [2.65, 5.409, 5.365], [6.499, 6.269, 8.335], [6.217, 2.372, 9.684], [4.184, 0.282, 5.787], [2.167, 3.931, 5.906], [0.894, 5.731, 9.323], [8.343, 9.506, 7.804], [10.048, 2.59, 7.239], [8.062, 5.698, 8.847], [6.264, 1.044, 11.92], [9.527, 10.202, 8.701], [7.999, 5.609, 10.439], [0.786, 3.398, 5.203], [2.9, 5.106, 11.5], [2.394, 10.066, 11.835], [10.002, 9.287, 9.88], [4.881, 8.242, 9.747], [0.423, 5.984, 10.878], [2.064, 4.099, 7.541], [3.835, 9.393, 9.24], [1.833, 1.092, 11.769], [1.741, 9.798, 5.567], [8.555, 4.543, 11.549], [8.673, 8.107, 7.009], [3.147, 9.31, 7.765], [9.931, 7.208, 11.254], [5.947, 8.909, 12.205], [5.464, 10.392, 12.706], [3.262, 2.797, 5.502], [2.335, 5.307, 8.611], [7.547, 8.272, 10.345], [5.757, 3.63, 11.968], [6.609, 2.48, 11.257], [9.06, 9.469, 12.179], [0.245, 10.005, 6.101], [3.874, 3.254, 25.738], [4.869, 3.242, 22.149], [7.871, 5.429, 16.028], [1.432, 3.253, 25.798], [8.815, 1.417, 21.697], [2.582, 5.002, 25.373], [9.082, 8.502, 23.784], [1.023, 10.178, 20.492], [10.493, 6.752, 24.274], [9.123, 10.257, 25.734], [5.086, 6.667, 22.096], [10.252, 6.8, 22.175], [2.219, 1.396, 19.937], [4.989, 10.431, 22.054], [10.286, 3.242, 22.135], [9.122, 3.257, 25.737], [6.681, 3.254, 25.791], [2.581, 1.502, 25.372], [6.362, 1.505, 23.973], [7.765, 8.105, 19.642], [7.828, 5.004, 25.365], [3.776, 4.954, 21.717], [1.432, 10.251, 25.797], [10.495, 3.254, 24.268], [9.084, 1.51, 23.78], [0.769, 3.141, 20.216], [3.631, 1.586, 21.592], [7.688, 10.132, 21.619], [2.322, 8.541, 20.162], [4.708, 1.376, 19.793], [2.581, 8.501, 25.374], [9.952, 2.109, 16.371], [1.088, 6.862, 20.526], [5.243, 6.755, 24.264], [6.357, 5.005, 23.974], [7.828, 8.503, 25.366], [6.508, 10.034, 18.34], [3.279, 1.555, 18.155], [3.834, 1.505, 23.786], [6.769, 8.176, 16.516], [6.681, 6.755, 25.79], [3.874, 10.257, 25.744], [8.876, 8.448, 21.649], [3.833, 8.508, 23.787], [3.689, 8.539, 21.655], [7.831, 1.505, 25.364], [1.11, 1.503, 23.982], [10.497, 10.252, 24.267], [10.512, 5.083, 20.342], [8.961, 5.035, 21.667], [10.26, 1.384, 20.359], [5.244, 3.254, 24.265], [7.716, 6.75, 21.823], [0.694, 10.304, 18.417], [2.453, 3.468, 21.334], [1.108, 5.005, 23.987], [1.434, 6.752, 25.805], [3.877, 6.755, 25.741], [10.209, 10.167, 22.163], [6.682, 10.255, 25.792], [7.549, 1.45, 19.916], [10.302, 8.465, 20.23], [9.079, 5.01, 23.782], [3.83, 5.008, 23.784], [9.123, 6.754, 25.745], [7.915, 3.263, 21.432], [1.11, 8.498, 23.985], [6.13, 10.429, 20.262], [5.243, 10.255, 24.268], [6.314, 6.695, 20.314], [3.684, 2.356, 13.277], [6.359, 8.505, 23.975], [8.882, 10.251, 17.138], [10.15, 9.023, 13.658], [5.927, 6.76, 14.215], [2.506, 10.326, 21.918], [6.353, 4.874, 16.59], [3.528, 10.233, 17.656], [5.882, 5.322, 12.925], [0.791, 3.306, 16.655], [1.293, 9.087, 16.11], [5.553, 4.206, 14.738], [3.785, 5.941, 18.167], [1.788, 3.293, 18.293], [6.45, 8.495, 14.695], [2.222, 6.841, 16.748], [4.063, 4.789, 16.71], [7.802, 5.06, 12.887], [4.13, 7.749, 18.011], [3.842, 3.276, 14.96], [5.959, 10.328, 14.237], [7.858, 8.889, 17.851], [6.695, 3.368, 17.741], [4.236, 2.174, 16.323], [1.779, 1.418, 16.644], [3.869, 10.293, 12.5], [10.163, 10.464, 14.696], [2.226, 5.824, 19.192], [5.248, 8.521, 20.349], [7.66, 5.114, 19.915], [0.083, 5.073, 16.567], [1.786, 6.264, 11.689], [2.542, 6.662, 21.873], [9.502, 3.276, 18.796], [8.207, 8.5, 14.29], [0.346, 6.917, 16.288], [3.913, 5.262, 12.737], [9.623, 7.666, 17.39], [0.244, 10.708, 16.712], [3.164, 8.686, 16.641], [5.964, 6.074, 18.003], [7.778, 3.261, 19.295], [4.265, 8.607, 15.254], [4.662, 5.36, 19.916]]}, "run_times": ["melt and quench of 2 cells with the learned potential PET-MAD, 64 runs (186 atoms): 3,165 to 6,610 s each on 4 vCPUs (AMD EPYC, Intel Xeon).", "r²SCAN relaxation, 128 runs (186 atoms): 113 to 1,153 s each on 16 vCPUs (AMD EPYC, Intel Xeon).", "HSE06 single point, 4 runs (186 atoms): 591 to 1,228 s each on 16 vCPUs (AMD EPYC, Intel Xeon)."]}